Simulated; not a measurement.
{"formula": "Sr2CeZnS5", "space_group": "Cmc2_1", "property": "band gap", "method": {"name": "HSE06, without phonons or spin–orbit coupling, but for the values that name the coupling", "program": "dft", "known_error": "In our three tests on gaps that end in an empty f level, HSE06 without spin–orbit coupling lay 0 to 1.1 eV above the measured optical gap."}, "notes": ["The change that spin–orbit coupling makes to the gap is from HSE06 made self-consistent with it.", "Coordinates of k are in the reciprocal axes of the conventional cell.", "The remaining notes are on the crystal's structure and ground state.", "r²SCAN leaves the 4f electron of trivalent Ce at the Fermi level, which can make an insulator a metal. A partly filled 4f shell has several states in r²SCAN, and a calculation can end in one that is up to 0.1 eV per atom above the lowest."], "caution": "The crystal's structure or ground state is in some doubt; see the notes after the results.", "structure": {"cell": {"a": 4.054, "b": 17.418, "c": 12.36}, "sites": [["Sr", "4a", 0, 0.1069, 0], ["Sr", "4a", 0, 0.1206, 0.3612], ["Ce", "4a", 0, 0.2055, 0.6632], ["Zn", "4a", 0, 0.4462, 0.2451], ["S", "4a", 0, 0.049, 0.6463], ["S", "4a", 0, 0.2909, 0.015], ["S", "4a", 0, 0.3101, 0.3126], ["S", "4a", 0, 0.3574, 0.6769], ["S", "4a", 0, 0.4982, 0.9099]], "relaxed_in": "r²SCAN", "starting_structure": "a calculated one from the Alexandria database"}, "values": {"band_gap_eV": 1.83, "gap_type": "indirect", "valence_top_at": "Γ", "conduction_bottom_at": "zone-boundary point k = (0.5, 0.5, 0.5)", "least_direct_gap_eV": 2.05, "least_direct_gap_at": "Γ", "band_gap_with_spin_orbit_eV": 1.72, "conduction_bottom_with_spin_orbit_at": "near k = (0.5, 0.5, 0.17)", "least_direct_gap_with_spin_orbit_eV": 1.95}, "ground_state": {"method": "r²SCAN", "program": "dft", "energy_above_hull_meV_per_atom": 35, "band_gap_eV": 0.92, "magnetic_order": "none"}, "notes_on_the_results": {"notes": ["The remaining notes are on the crystal's structure and ground state.", "Its Ce comes out tetravalent, with no moment, which is doubtful in a compound without N, O, F or Cl: in our tests Ce was trivalent in all 30 such compounds that had a gap and a measured structure, though most of their formulas ask for that. So the real crystal, if it exists, may have moments on Ce, and then a narrower gap or none, whatever the method's usual error."]}, "run_times": {"this_property": ["HSE06 single point with band energies (18 atoms, 60 k-points, bands at 5 k-points): 1.9 min on 32 vCPUs (AMD EPYC).", "HSE06 single point with band energies (18 atoms, 10 k-points, bands at 6 k-points): 2.1 min on 16 vCPUs (Intel Xeon).", "r²SCAN+SOC single point with band energies (18 atoms, 24 k-points, with a search for the band edges over many further k-points): 51 s on 16 vCPUs (Intel Xeon).", "HSE06+SOC single point with band energies (18 atoms, 10 k-points, bands at 2 k-points): 6.2 min on 32 vCPUs (Intel Xeon).", "Together these used 5.1 vCPU-hours."]}}